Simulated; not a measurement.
{"series": "The ions of BF₃₋ₙ(NH2)ₙ, in the gas", "what_changes": "the number of F ligands that NH2 replaces, n", "about": "These values are gathered from the members' own records, and the series may have further members that aren't given here. A pair of members is compared in the methods that have both. The methods disagree on it if two put it in opposite orders, each by more than any stated margin, and it's otherwise too close to tell if one is within that margin. Signs are counted likewise. A percentage is null where the mean size is within the margin. Agreement between methods doesn't show that they're right.", "quantities": [{"quantity": "the vertical ionisation energy, in eV", "methods_and_checks": ["Single points in PySCF, in a triple-zeta basis with diffuse functions (quadruple zeta for CCSD(T)), on ωB97X-D3(BJ) structures, with a shared spin–orbit shift and, unless the value is vertical, zero-point energy. A member may never have been made. The check that follows covers only the members that are marked as within it. On 58 measured vertical ionisation energies of main-group molecules (all closed-shell, and mostly halides, hydrides and organics), ωB97M-V is off by a mean of 0.14 eV (1.3%), which passes the limit of 3% that was set beforehand, as do its trends."], "members": [{"member": "BF3", "note": "It's within the check. ωB97M-V is 0.55 eV from CCSD(T) for this value, so the main value is unsure.", "ωB97M-V": 15.53, "PBE0-D3(BJ)": 15.25, "r²SCAN-D4": 14.77, "B2GP-PLYP-D3(BJ)": 15.74, "CCSD(T)": 16.08}, {"member": "BF2(NH2)", "note": "It's within the check.", "ωB97M-V": 11.49, "PBE0-D3(BJ)": 11.4, "r²SCAN-D4": 11.26, "B2GP-PLYP-D3(BJ)": 11.48, "CCSD(T)": 11.56}, {"member": "BF(NH2)2", "note": "It's within the check.", "ωB97M-V": 9.78, "PBE0-D3(BJ)": 9.55, "r²SCAN-D4": 9.38, "B2GP-PLYP-D3(BJ)": 9.77, "CCSD(T)": 9.88}, {"member": "B(NH2)3", "note": "It's within the check.", "ωB97M-V": 9.11, "PBE0-D3(BJ)": 8.84, "r²SCAN-D4": 8.62, "B2GP-PLYP-D3(BJ)": 9.08, "CCSD(T)": 9.21}], "agreement": {"margin": 0.05, "all methods": {"on_each_member's_sign": {"agree": 4, "disagree": 0}, "on_each_pair's_order": {"agree": 6, "disagree": 0}}, "PBE0-D3(BJ) against ωB97M-V": {"on_each_member's_sign": {"agree": 4, "disagree": 0}, "on_each_pair's_order": {"agree": 6, "disagree": 0}, "mean_difference": -0.217, "mean_absolute_difference_as_percent_of_the_mean_size": 1.9, "mean_absolute_difference_in_changes_between_members_as_percent_of_their_mean_size": 2.9}, "r²SCAN-D4 against ωB97M-V": {"on_each_member's_sign": {"agree": 4, "disagree": 0}, "on_each_pair's_order": {"agree": 6, "disagree": 0}, "mean_difference": -0.47, "mean_absolute_difference_as_percent_of_the_mean_size": 4.1, "mean_absolute_difference_in_changes_between_members_as_percent_of_their_mean_size": 8.0}, "B2GP-PLYP-D3(BJ) against ωB97M-V": {"on_each_member's_sign": {"agree": 4, "disagree": 0}, "on_each_pair's_order": {"agree": 6, "disagree": 0}, "mean_difference": 0.04, "mean_absolute_difference_as_percent_of_the_mean_size": 0.6, "mean_absolute_difference_in_changes_between_members_as_percent_of_their_mean_size": 3.4}, "CCSD(T) against ωB97M-V": {"on_each_member's_sign": {"agree": 4, "disagree": 0}, "on_each_pair's_order": {"agree": 6, "disagree": 0}, "mean_difference": 0.205, "mean_absolute_difference_as_percent_of_the_mean_size": 1.8, "mean_absolute_difference_in_changes_between_members_as_percent_of_their_mean_size": 6.9}}}, {"quantity": "the adiabatic ionisation energy, in eV", "methods_and_checks": ["Single points in PySCF, in a triple-zeta basis with diffuse functions (quadruple zeta for CCSD(T)), on ωB97X-D3(BJ) structures, with a shared spin–orbit shift and, unless the value is vertical, zero-point energy. A member may never have been made. Each ion has the lowest form that any start reached. Other isomers weren't searched for, and may lie lower. The check that follows covers only the members that are marked as within it. On 34 measured adiabatic ionisation energies of main-group molecules (mostly small hydrides, halides and alkyls, and none of Ga, In, Sn or Zn), ωB97M-V is off by a mean of 0.16 eV (1.6%), which passes the limit of 3% that was set beforehand, as do its trends."], "members": [{"member": "BF3", "note": "It's within the check. ωB97M-V's adiabatic ionisation energy is 0.49 eV (3%) below the measured value that our check had for this molecule. CCSD(T) is within 0.09 eV of it. ωB97M-V is 0.41 eV from CCSD(T) for this value, so the main value is unsure.", "ωB97M-V": 15.22, "PBE0-D3(BJ)": 15.07, "r²SCAN-D4": 14.8, "B2GP-PLYP-D3(BJ)": 15.46, "CCSD(T)": 15.62}, {"member": "BF2(NH2)", "ωB97M-V": 10.94, "PBE0-D3(BJ)": 10.85, "r²SCAN-D4": 10.76, "B2GP-PLYP-D3(BJ)": 10.91, "CCSD(T)": 10.96}, {"member": "BF(NH2)2", "ωB97M-V": 9.65, "PBE0-D3(BJ)": 9.42, "r²SCAN-D4": 9.26, "B2GP-PLYP-D3(BJ)": 9.64, "CCSD(T)": 9.74}, {"member": "B(NH2)3", "ωB97M-V": 8.98, "PBE0-D3(BJ)": 8.73, "r²SCAN-D4": 8.57, "B2GP-PLYP-D3(BJ)": 8.95, "CCSD(T)": 9.08}], "agreement": {"margin": 0.05, "all methods": {"on_each_member's_sign": {"agree": 4, "disagree": 0}, "on_each_pair's_order": {"agree": 6, "disagree": 0}}, "PBE0-D3(BJ) against ωB97M-V": {"on_each_member's_sign": {"agree": 4, "disagree": 0}, "on_each_pair's_order": {"agree": 6, "disagree": 0}, "mean_difference": -0.18, "mean_absolute_difference_as_percent_of_the_mean_size": 1.6, "mean_absolute_difference_in_changes_between_members_as_percent_of_their_mean_size": 2.8}, "r²SCAN-D4 against ωB97M-V": {"on_each_member's_sign": {"agree": 4, "disagree": 0}, "on_each_pair's_order": {"agree": 6, "disagree": 0}, "mean_difference": -0.35, "mean_absolute_difference_as_percent_of_the_mean_size": 3.1, "mean_absolute_difference_in_changes_between_members_as_percent_of_their_mean_size": 3.7}, "B2GP-PLYP-D3(BJ) against ωB97M-V": {"on_each_member's_sign": {"agree": 4, "disagree": 0}, "on_each_pair's_order": {"agree": 6, "disagree": 0}, "mean_difference": 0.0425, "mean_absolute_difference_as_percent_of_the_mean_size": 0.7, "mean_absolute_difference_in_changes_between_members_as_percent_of_their_mean_size": 4.1}, "CCSD(T) against ωB97M-V": {"on_each_member's_sign": {"agree": 4, "disagree": 0}, "on_each_pair's_order": {"agree": 6, "disagree": 0}, "mean_difference": 0.152, "mean_absolute_difference_as_percent_of_the_mean_size": 1.4, "mean_absolute_difference_in_changes_between_members_as_percent_of_their_mean_size": 5.7}}}, {"quantity": "the peak of the total cross section for ionisation by electrons, in Å²", "methods_and_checks": ["The binary-encounter-Bethe (BEB) model, on PySCF's Hartree–Fock orbitals with its threshold moved to DFT's ionisation energy, or on G₀W₀'s levels from ωB97X-D3(BJ). Both have core potentials beyond Ne. On 13 measured peak cross sections of main-group molecules (etchants, CO2 and halides of Si, Ga, Ge and Sn), BEB on Hartree–Fock's levels is off by a mean of 1.54 Å² (20.6%), and it misses the limits that were set beforehand (20% in values, 50% in their differences, and 85% of those with the right sign). On those 13, BEB on G₀W₀'s levels is off by 22.7%, and misses the limits too. On 7 more (alcohols, oxides of nitrogen and C2H2), which are too few to judge, the two are off by 12.5% and 20.6%, or 16.1% and 19.5% with a rough value for SiMe4."], "members": [{"member": "BF3", "BEB on Hartree–Fock's levels": 4.17, "BEB on G₀W₀'s levels": 4.78}, {"member": "BF2(NH2)", "BEB on Hartree–Fock's levels": 5.56, "BEB on G₀W₀'s levels": 6.28}, {"member": "BF(NH2)2", "BEB on Hartree–Fock's levels": 7.35, "BEB on G₀W₀'s levels": 8.16}, {"member": "B(NH2)3", "BEB on Hartree–Fock's levels": 9.76, "BEB on G₀W₀'s levels": 10.5}], "agreement": {"BEB on G₀W₀'s levels against BEB on Hartree–Fock's levels": {"on_each_member's_sign": {"agree": 4, "disagree": 0}, "on_each_pair's_order": {"agree": 6, "disagree": 0}, "mean_difference": 0.72, "mean_absolute_difference_as_percent_of_the_mean_size": 10.7, "mean_absolute_difference_in_changes_between_members_as_percent_of_their_mean_size": 3.3}}}, {"quantity": "the mean static electronic polarisability, in Å³", "methods_and_checks": ["ωB97M-V without its VV10 term, in PySCF, with all electrons in x2c-TZVPPall and diffuse functions. The polarisability is the electronic part alone, from the dipole in small static fields. The check that follows covers only the members that are marked as within it. On 16 measured polarisabilities (of hydrides, halides, three metallocenes and OsO4), ωB97M-V is off by a mean of 0.31 Å³ (3.6%), which passes the limit of 6% that was set beforehand, as do its trends."], "members": [{"member": "BF3", "note": "It's within the check.", "ωB97M-V": 2.41}, {"member": "BF2(NH2)", "ωB97M-V": 3.68}, {"member": "BF(NH2)2", "ωB97M-V": 5.02}, {"member": "B(NH2)3", "ωB97M-V": 6.4}]}]}